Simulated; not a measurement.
{"pair": "Tc–Hf", "atomic_numbers": [43, 72], "series": ["Short-range repulsion between Tc and another atom", "Short-range repulsion between Hf and another atom"], "about": "The energy of two neutral atoms as they're pushed together, over that of the separate atoms in the same method. It sets how an ion scatters and slows in plasma etching, sputtering and implantation. Each value is that of the lowest electronic state found with the nuclei at rest. A real collision can be too fast to stay in that state, and can eject electrons, and in a solid the neighbours change the last few eV.", "method": "All-electron calculations in PySCF, spin-unrestricted, with scalar relativity (spin-free X2C), Gaussian nuclei, density fitting and no spin–orbit coupling. The basis is Dyall's uncontracted all-electron triple-zeta one, to which we added even-tempered diffuse functions, and d and f functions in its gaps. It has no counterpoise correction. Of the functionals, r²SCAN is the main one, and only ωB97M-V has a term for dispersion.", "search": "At each distance r²SCAN searched the spins and the numbers of filled σ, π, δ and φ orbitals, in the like double-zeta basis, with real orbitals and the symmetry C2v. It moved one electron at a time, tried the neighbouring distances' configurations and orbitals, and tried opposite spins on the two atoms. The other methods ranked up to twelve of its configurations within 2 eV of its lowest, in that basis. Its own lowest few and each of theirs were then run in the triple-zeta basis, where each method gives its lowest. They all start from r²SCAN's orbitals, so they can miss a state that it puts higher or lacks, as where Hartree–Fock would part the two spins further, or slide into another of the same symmetry. No solution's stability was tested, so one may be a saddle point, and too high. For each free atom, up to eight within 2 eV were run in every method. A d-block atom was also run from every high-spin filling of its s and d orbitals, and of their hybrids. Under about 100 eV, Hartree–Fock then made a like search of its own for the pair, and gives the lower of its two results. MP2 and CCSD(T) weren't run on that search's states. Since r²SCAN doesn't keep Tc's d⁵s², every method, with MP2 and CCSD(T), was also run under about 15 eV from the free atoms' Hartree–Fock orbitals, with Tc in that state and any spins opposed, and gives its lowest result.", "correlated_methods": "CCSD(T) is unrestricted MP2 in the triple-zeta basis, plus the difference between CCSD(T) and MP2 in the double-zeta one, without its highest empty orbitals. For the pair it's the lowest over the configurations that are lowest in r²SCAN, ωB97M-V or MP2. A run with an amplitude over 0.6 has broken down, and isn't counted, for the pair or for an atom. CCSD(T) also needs the same Hartree–Fock determinant in both bases. So under 100 eV it isn't given where a jump in the difference between their MP2 correlation energies suggests otherwise, as at about 0.2% of points. MP2 and CCSD(T) correlate the outer 41 of the 115 electrons, and are given only at distances where a gap still lies between those and the rest. In MP2 tests of four heavy pairs that freeze shallow shells, that raised the repulsion by up to 4% at 20 to 110 eV, and by up to 16% at a few eV.", "formulas": "ZBL, Kr–C and Molière aren't calculations of this pair. They're the general screened Coulomb formulas that simulators of sputtering and implantation use, with the last two on Firsov's screening length, as in SDTrimSP's manual (Mutzke et al., report IPP 2019-02).", "numerical_checks": "A sample of 89 pairs was searched again, about twice as widely. Atoms with open d shells are the hardest to search, and there is one such atom in 39 of those pairs, and two in 14. Of the sample's 1845 distances, the second search was over 0.05 eV lower at 5 (at worst by 0.08 eV, for Mg–La at 2.2 Å, or 4% of its energy of 2.11 eV), and the first at 4 (at worst by 0.12 eV, for Br–Zr at 2 Å, or 7.1% of its energy of -1.67 eV). At 24 test geometries of 12 pairs, a much finer grid, exact integrals on the same density, and dropping fewer nearly dependent functions each moved r²SCAN's repulsion by at most 0.004 eV, and at most 0.7%.", "lab_check": "This sort of pair hasn't been checked against measurements, which we have only for pairs of noble gases. Pairs of noble gases missed our check against 26 curves of 14 pairs, which were fitted to the scattering of fast beams between 1954 and 1974, and mostly come from one review (Leonas, Sov. Phys. Usp. 15, 266 (1973)). At the middles of those curves, from 0.4 to 78 eV, r²SCAN's closest approach is off by a mean 5.4% (the mark was 5%, the signed mean is +3.7% and the worst 13%), CCSD(T)'s by 5.4% and the ZBL formula's by 9.7%. In its changes between pairs, of a mean 0.61 Å, r²SCAN is off by 21% (the mark was a third), with the right sign in 219 of the 222 over 0.1 Å.", "doubts": ["All the methods lack spin–orbit coupling, which is strong in Hf. In rough tests of six pairs with W, Pt, Pb or Bi (smeared r²SCAN without spin, in the double-zeta basis), it raised the repulsion by 8 to 48% at 2 to 5 eV, and moved it by up to 5% near 35 eV, and by at most 0.6% over 200 eV. So the last few eV are probably too low, and the free atom's spin needn't be the real one's.", "Some of these results are doubtful; see the notes after them."], "free_atoms_in_r²SCAN": {"Tc": {"spin": 5, "highest_filled_level_eV": -3.62}, "Hf": {"spin": 2, "highest_filled_level_eV": -3.78}}, "energies_eV": [{"distance_Å": 0.35, "r²SCAN": 10340.3, "LDA": 10318.5, "PBE0": 10334.8, "ωB97M-V": 10340.1, "Hartree–Fock": 10346.9, "ZBL": 11342.4, "Kr–C": 10191.9, "Molière": 11674.1}, {"distance_Å": 0.4, "r²SCAN": 7073.0, "LDA": 7054.5, "PBE0": 7068.6, "ωB97M-V": 7073.4, "Hartree–Fock": 7080.1, "MP2": 7075.3, "CCSD(T)": 7077.5, "ZBL": 7793.1, "Kr–C": 6934.5, "Molière": 8309.5}, {"distance_Å": 0.45, "r²SCAN": 4946.3, "LDA": 4930.7, "PBE0": 4942.6, "ωB97M-V": 4945.9, "Hartree–Fock": 4951.4, "MP2": 4946.4, "CCSD(T)": 4948.4, "ZBL": 5506.7, "Kr–C": 4846.9, "Molière": 6038.4}, {"distance_Å": 0.5, "r²SCAN": 3470.7, "LDA": 3458.6, "PBE0": 3468.0, "ωB97M-V": 3470.5, "Hartree–Fock": 3473.2, "MP2": 3467.4, "CCSD(T)": 3469.8, "ZBL": 3980.3, "Kr–C": 3464.0, "Molière": 4455.4}, {"distance_Å": 0.6, "r²SCAN": 1820.1, "LDA": 1811.5, "PBE0": 1818.7, "ωB97M-V": 1820.5, "Hartree–Fock": 1823.2, "MP2": 1815.1, "CCSD(T)": 1818.3, "ZBL": 2192.0, "Kr–C": 1865.4, "Molière": 2505.5}, {"distance_Å": 0.7, "r²SCAN": 1029.1, "LDA": 1022.3, "PBE0": 1028.4, "ωB97M-V": 1029.9, "Hartree–Fock": 1033.8, "MP2": 1024.4, "CCSD(T)": 1028.1, "ZBL": 1272.5, "Kr–C": 1059.3, "Molière": 1452.3}, {"distance_Å": 0.8, "r²SCAN": 598.7, "LDA": 593.0, "PBE0": 598.4, "ωB97M-V": 599.8, "Hartree–Fock": 605.0, "MP2": 594.2, "CCSD(T)": 598.4, "ZBL": 768.4, "Kr–C": 624.9, "Molière": 860.0}, {"distance_Å": 0.9, "r²SCAN": 350.4, "LDA": 345.7, "PBE0": 350.4, "ωB97M-V": 351.6, "Hartree–Fock": 357.3, "MP2": 346.0, "CCSD(T)": 350.5, "ZBL": 478.8, "Kr–C": 378.8, "Molière": 517.4}, {"distance_Å": 1.0, "r²SCAN": 206.4, "LDA": 202.5, "PBE0": 206.6, "ωB97M-V": 207.6, "Hartree–Fock": 213.5, "MP2": 202.4, "CCSD(T)": 206.8, "ZBL": 306.3, "Kr–C": 234.3, "Molière": 315.2}, {"distance_Å": 1.1, "r²SCAN": 122.1, "LDA": 118.6, "PBE0": 122.3, "ωB97M-V": 123.3, "Hartree–Fock": 129.2, "MP2": 118.4, "CCSD(T)": 122.7, "ZBL": 200.6, "Kr–C": 147.1, "Molière": 194.0}, {"distance_Å": 1.2, "r²SCAN": 71.57, "LDA": 68.38, "PBE0": 71.85, "ωB97M-V": 72.74, "Hartree–Fock": 78.79, "MP2": 68.18, "CCSD(T)": 72.33, "ZBL": 134.1, "Kr–C": 93.44, "Molière": 120.4}, {"distance_Å": 1.3, "r²SCAN": 40.78, "LDA": 37.7, "PBE0": 41.04, "ωB97M-V": 41.92, "Hartree–Fock": 48.08, "MP2": 37.41, "CCSD(T)": 41.32, "ZBL": 91.31, "Kr–C": 59.88, "Molière": 75.2}, {"distance_Å": 1.4, "r²SCAN": 21.88, "LDA": 18.87, "PBE0": 22.12, "ωB97M-V": 22.98, "Hartree–Fock": 29.18, "MP2": 18.76, "CCSD(T)": 22.33, "ZBL": 63.26, "Kr–C": 38.65, "Molière": 47.27}, {"distance_Å": 1.5, "r²SCAN": 10.39, "LDA": 7.45, "PBE0": 10.65, "ωB97M-V": 11.44, "Hartree–Fock": 17.7, "MP2": 7.243, "CCSD(T)": 10.77, "ZBL": 44.51, "Kr–C": 25.09, "Molière": 29.87}, {"distance_Å": 1.6, "r²SCAN": 3.623, "LDA": 0.745, "PBE0": 3.907, "ωB97M-V": 4.661, "Hartree–Fock": 11.02, "MP2": 0.35, "CCSD(T)": 3.944, "ZBL": 31.76, "Kr–C": 16.37, "Molière": 18.95}, {"distance_Å": 1.8, "r²SCAN": -2.194, "LDA": -4.804, "PBE0": -1.87, "ωB97M-V": -1.151, "Hartree–Fock": 4.721, "MP2": -4.281, "CCSD(T)": -1.941, "ZBL": 16.76, "Kr–C": 7.055, "Molière": 7.72}, {"distance_Å": 2.0, "r²SCAN": -4.089, "LDA": -6.593, "PBE0": -3.729, "ωB97M-V": -3.004, "Hartree–Fock": 2.2, "MP2": -3.79, "CCSD(T)": -3.263, "ZBL": 9.194, "Kr–C": 3.08, "Molière": 3.184}], "closest_approach": {"about": "The turning point of a head-on collision with that energy in the centre-of-mass frame, by interpolating each method's energies.", "values": [{"energy_eV": 1, "distance_Å": {"r²SCAN": 1.665, "LDA": 1.594, "PBE0": 1.674, "ωB97M-V": 1.697, "MP2": 1.586, "CCSD(T)": 1.669, "ZBL": 2.817, "Kr–C": 2.275, "Molière": 2.265}, "formulas'_errors_in_%_of_r²SCAN's_distance": {"ZBL": 69.2, "Kr–C": 36.7, "Molière": 36.1}, "of_the_methods_but_Hartree–Fock": {"spread_in_%_of_r²SCAN's_distance": 6.7, "against_ZBL": "all stop the atoms closer together"}}, {"energy_eV": 3, "distance_Å": {"r²SCAN": 1.614, "LDA": 1.559, "PBE0": 1.62, "ωB97M-V": 1.638, "Hartree–Fock": 1.916, "MP2": 1.552, "CCSD(T)": 1.62, "ZBL": 2.4, "Kr–C": 2.006, "Molière": 2.013}, "formulas'_errors_in_%_of_r²SCAN's_distance": {"ZBL": 48.7, "Kr–C": 24.3, "Molière": 24.8}, "of_the_methods_but_Hartree–Fock": {"spread_in_%_of_r²SCAN's_distance": 5.3, "against_ZBL": "all stop the atoms closer together"}}, {"energy_eV": 10, "distance_Å": {"r²SCAN": 1.505, "LDA": 1.473, "PBE0": 1.508, "ωB97M-V": 1.517, "Hartree–Fock": 1.622, "MP2": 1.471, "CCSD(T)": 1.509, "ZBL": 1.971, "Kr–C": 1.717, "Molière": 1.742}, "formulas'_errors_in_%_of_r²SCAN's_distance": {"ZBL": 31.0, "Kr–C": 14.1, "Molière": 15.8}, "of_the_methods_but_Hartree–Fock": {"spread_in_%_of_r²SCAN's_distance": 3.1, "against_ZBL": "all stop the atoms closer together"}}, {"energy_eV": 30, "distance_Å": {"r²SCAN": 1.351, "LDA": 1.335, "PBE0": 1.352, "ωB97M-V": 1.357, "Hartree–Fock": 1.394, "MP2": 1.334, "CCSD(T)": 1.354, "ZBL": 1.617, "Kr–C": 1.458, "Molière": 1.499}, "formulas'_errors_in_%_of_r²SCAN's_distance": {"ZBL": 19.7, "Kr–C": 8.0, "Molière": 11.0}, "of_the_methods_but_Hartree–Fock": {"spread_in_%_of_r²SCAN's_distance": 1.7, "against_ZBL": "all stop the atoms closer together"}}, {"energy_eV": 100, "distance_Å": {"r²SCAN": 1.138, "LDA": 1.131, "PBE0": 1.138, "ωB97M-V": 1.14, "Hartree–Fock": 1.152, "MP2": 1.131, "CCSD(T)": 1.139, "ZBL": 1.276, "Kr–C": 1.185, "Molière": 1.239}, "formulas'_errors_in_%_of_r²SCAN's_distance": {"ZBL": 12.1, "Kr–C": 4.2, "Molière": 8.9}, "of_the_methods_but_Hartree–Fock": {"spread_in_%_of_r²SCAN's_distance": 0.8, "against_ZBL": "all stop the atoms closer together"}}, {"energy_eV": 300, "distance_Å": {"r²SCAN": 0.929, "LDA": 0.926, "PBE0": 0.929, "ωB97M-V": 0.93, "Hartree–Fock": 0.934, "MP2": 0.927, "CCSD(T)": 0.929, "ZBL": 1.005, "Kr–C": 0.948, "Molière": 1.01}, "formulas'_errors_in_%_of_r²SCAN's_distance": {"ZBL": 8.1, "Kr–C": 2.0, "Molière": 8.7}, "of_the_methods_but_Hartree–Fock": {"spread_in_%_of_r²SCAN's_distance": 0.4, "against_ZBL": "all stop the atoms closer together"}}, {"energy_eV": 1000, "distance_Å": {"r²SCAN": 0.705, "LDA": 0.704, "PBE0": 0.705, "ωB97M-V": 0.705, "Hartree–Fock": 0.706, "MP2": 0.704, "CCSD(T)": 0.705, "ZBL": 0.747, "Kr–C": 0.711, "Molière": 0.771}, "formulas'_errors_in_%_of_r²SCAN's_distance": {"ZBL": 5.9, "Kr–C": 0.8, "Molière": 9.3}, "of_the_methods_but_Hartree–Fock": {"spread_in_%_of_r²SCAN's_distance": 0.2, "against_ZBL": "all stop the atoms closer together"}}, {"energy_eV": 3000, "distance_Å": {"r²SCAN": 0.521, "LDA": 0.521, "PBE0": 0.521, "ωB97M-V": 0.521, "Hartree–Fock": 0.522, "MP2": 0.521, "CCSD(T)": 0.521, "ZBL": 0.546, "Kr–C": 0.522, "Molière": 0.568}, "formulas'_errors_in_%_of_r²SCAN's_distance": {"ZBL": 4.7, "Kr–C": 0.2, "Molière": 8.9}, "of_the_methods_but_Hartree–Fock": {"spread_in_%_of_r²SCAN's_distance": 0.1, "against_ZBL": "all stop the atoms closer together"}}]}, "momentum_transfer_cross_section": {"about": "The classical scattering integral of 1 − cos θ over the impact area, at that energy in the centre-of-mass frame, by our own quadrature. A calculated curve counts only where it's positive, so the pair's attraction is left out. The nuclear stopping is the energy that the moving atom loses to one at rest, integrated over the impact area, and so is that area times half its loss in a head-on collision. It's for the elements' mean masses, and leaves out electronic stopping.", "values": [{"energy_eV": 100, "area_Å²": {"r²SCAN": 4.57, "LDA": 4.52, "PBE0": 4.58, "ωB97M-V": 4.59, "MP2": 4.52, "CCSD(T)": 4.59, "ZBL": 5.88, "Kr–C": 5.0, "Molière": 5.4}, "formulas'_errors_in_%_of_r²SCAN's_area": {"ZBL": 28.6, "Kr–C": 9.2, "Molière": 17.9}, "nuclear_stopping": {"Tc on Hf": {"energy_in_the_laboratory_eV": 155, "eV_Å²": {"r²SCAN": 324.0, "ZBL": 417.0}}, "Hf on Tc": {"energy_in_the_laboratory_eV": 282, "eV_Å²": {"r²SCAN": 591.0, "ZBL": 760.0}}}}, {"energy_eV": 300, "area_Å²": {"r²SCAN": 3.13, "LDA": 3.12, "PBE0": 3.13, "ωB97M-V": 3.14, "MP2": 3.12, "CCSD(T)": 3.14, "ZBL": 3.71, "Kr–C": 3.28, "Molière": 3.67}, "formulas'_errors_in_%_of_r²SCAN's_area": {"ZBL": 18.5, "Kr–C": 4.8, "Molière": 17.2}, "nuclear_stopping": {"Tc on Hf": {"energy_in_the_laboratory_eV": 465, "eV_Å²": {"r²SCAN": 666.0, "ZBL": 789.0}}, "Hf on Tc": {"energy_in_the_laboratory_eV": 847, "eV_Å²": {"r²SCAN": 1210.0, "ZBL": 1440.0}}}}, {"energy_eV": 1000, "area_Å²": {"r²SCAN": 1.88, "LDA": 1.87, "PBE0": 1.88, "ωB97M-V": 1.88, "MP2": 1.87, "CCSD(T)": 1.88, "ZBL": 2.11, "Kr–C": 1.91, "Molière": 2.22}, "formulas'_errors_in_%_of_r²SCAN's_area": {"ZBL": 12.6, "Kr–C": 1.7, "Molière": 18.3}, "nuclear_stopping": {"Tc on Hf": {"energy_in_the_laboratory_eV": 1549, "eV_Å²": {"r²SCAN": 1330.0, "ZBL": 1500.0}}, "Hf on Tc": {"energy_in_the_laboratory_eV": 2823, "eV_Å²": {"r²SCAN": 2430.0, "ZBL": 2730.0}}}}, {"energy_eV": 3000, "area_Å²": {"r²SCAN": 1.06, "LDA": 1.06, "PBE0": 1.06, "ωB97M-V": 1.06, "MP2": 1.06, "CCSD(T)": 1.06, "ZBL": 1.17, "Kr–C": 1.07, "Molière": 1.27}, "formulas'_errors_in_%_of_r²SCAN's_area": {"ZBL": 10.6, "Kr–C": 0.9, "Molière": 19.7}, "nuclear_stopping": {"Tc on Hf": {"energy_in_the_laboratory_eV": 4646, "eV_Å²": {"r²SCAN": 2250.0, "ZBL": 2490.0}}, "Hf on Tc": {"energy_in_the_laboratory_eV": 8469, "eV_Å²": {"r²SCAN": 4110.0, "ZBL": 4540.0}}}}]}, "electronic_states": {"about": "In r²SCAN. The screening is the energy as a share of the bare nuclei's repulsion. The spin is the excess of electrons with one spin over those with the other, or 2S. Where S² is well over S(S + 1), the determinant mixes several spin states, and its spin needn't be the true ground state's. Other methods' spins are given where their lowest configuration's differs. A dipole is positive if the second atom's end is. The next configuration's energy is over the lowest's, and is given only where one that was run lies within 1 eV. It has to differ in its numbers of σ, π, δ or φ electrons, or of doubly filled orbitals.", "values": [{"distance_Å": 0.35, "screening": 0.0812, "electrons": "40 σ, 47 π, 24 δ, 4 φ", "spin": 1, "S²": 0.76, "highest_filled_level_eV": -4.62, "dipole_D": -1.03, "next_configuration_eV": 0.02, "starts_tried": 16}, {"distance_Å": 0.4, "screening": 0.0635, "electrons": "41 σ, 48 π, 22 δ, 4 φ", "spin": 3, "S²": 3.76, "highest_filled_level_eV": -2.79, "dipole_D": 1.17, "next_configuration_eV": 0.82, "starts_tried": 21}, {"distance_Å": 0.45, "screening": 0.0499, "electrons": "43 σ, 48 π, 20 δ, 4 φ", "spin": 1, "S²": 0.75, "highest_filled_level_eV": -2.91, "dipole_D": -0.8, "next_configuration_eV": 0.24, "starts_tried": 18}, {"distance_Å": 0.5, "screening": 0.0389, "electrons": "43 σ, 48 π, 20 δ, 4 φ", "spin": 1, "S²": 0.75, "highest_filled_level_eV": -2.02, "dipole_D": 1.81, "next_configuration_eV": 0.08, "starts_tried": 10}, {"distance_Å": 0.6, "screening": 0.0245, "electrons": "43 σ, 48 π, 20 δ, 4 φ", "spin": 1, "S²": 0.75, "highest_filled_level_eV": -1.89, "dipole_D": -1.49, "next_configuration_eV": 0.02, "starts_tried": 8}, {"distance_Å": 0.7, "screening": 0.0162, "electrons": "43 σ, 48 π, 20 δ, 4 φ", "spin": 1, "S²": 0.76, "highest_filled_level_eV": -2.14, "dipole_D": -1.08, "next_configuration_eV": 0.17, "starts_tried": 8}, {"distance_Å": 0.8, "screening": 0.0107, "electrons": "43 σ, 48 π, 20 δ, 4 φ", "spin": 1, "S²": 0.76, "highest_filled_level_eV": -2.49, "dipole_D": 0.81, "next_configuration_eV": 0.77, "starts_tried": 6}, {"distance_Å": 0.9, "screening": 0.00707, "electrons": "43 σ, 48 π, 20 δ, 4 φ", "spin": 1, "S²": 0.75, "highest_filled_level_eV": -2.68, "dipole_D": 1.18, "starts_tried": 6}, {"distance_Å": 1.0, "screening": 0.00463, "electrons": "43 σ, 48 π, 20 δ, 4 φ", "spin": 1, "S²": 0.75, "highest_filled_level_eV": -2.77, "dipole_D": 1.49, "starts_tried": 6}, {"distance_Å": 1.1, "screening": 0.00301, "electrons": "43 σ, 48 π, 20 δ, 4 φ", "spin": 1, "S²": 0.75, "highest_filled_level_eV": -2.84, "dipole_D": 1.58, "starts_tried": 6}, {"distance_Å": 1.2, "screening": 0.00193, "electrons": "43 σ, 48 π, 20 δ, 4 φ", "spin": 1, "S²": 0.75, "highest_filled_level_eV": -2.93, "dipole_D": 1.33, "starts_tried": 33}, {"distance_Å": 1.3, "screening": 0.00119, "electrons": "43 σ, 48 π, 20 δ, 4 φ", "spin": 1, "S²": 0.75, "highest_filled_level_eV": -3.07, "dipole_D": 0.82, "starts_tried": 34}, {"distance_Å": 1.4, "screening": 0.000687, "electrons": "43 σ, 48 π, 20 δ, 4 φ", "spin": 1, "S²": 0.75, "highest_filled_level_eV": -3.26, "dipole_D": 0.25, "starts_tried": 41}, {"distance_Å": 1.5, "screening": 0.00035, "electrons": "43 σ, 48 π, 20 δ, 4 φ", "spin": 1, "S²": 0.75, "highest_filled_level_eV": -3.5, "dipole_D": -0.21, "starts_tried": 45}, {"distance_Å": 1.6, "screening": 0.00013, "electrons": "43 σ, 48 π, 20 δ, 4 φ", "spin": 1, "S²": 0.75, "highest_filled_level_eV": -3.78, "dipole_D": -0.43, "starts_tried": 46}, {"distance_Å": 1.8, "screening": -8.86e-05, "electrons": "44 σ, 48 π, 19 δ, 4 φ", "spin": 1, "S²": 0.79, "highest_filled_level_eV": -4.15, "dipole_D": -0.53, "next_configuration_eV": 0.18, "starts_tried": 46}, {"distance_Å": 2.0, "screening": -0.000183, "electrons": "44 σ, 48 π, 19 δ, 4 φ", "spin": 1, "S²": 0.81, "highest_filled_level_eV": -3.8, "dipole_D": -0.1, "spin_in_other_methods": {"MP2": 3}, "next_configuration_eV": 0.92, "starts_tried": 38}]}, "convergence_with_the_basis": [{"distance_Å": 0.5, "r²SCAN_eV": {"double_zeta": 3495.1, "triple_zeta": 3470.7, "quadruple_zeta": 3463.7}, "triple_over_quadruple_in_%": 0.2}, {"distance_Å": 0.9, "r²SCAN_eV": {"double_zeta": 354.9, "triple_zeta": 350.4, "quadruple_zeta": 347.7}, "triple_over_quadruple_in_%": 0.8}, {"distance_Å": 1.4, "r²SCAN_eV": {"double_zeta": 22.45, "triple_zeta": 21.88, "quadruple_zeta": 21.57}, "triple_over_quadruple_in_%": 1.4}, {"distance_Å": 1.6, "r²SCAN_eV": {"double_zeta": 3.894, "triple_zeta": 3.623, "quadruple_zeta": 3.507}, "triple_over_quadruple_in_%": 3.3}], "against_VASP": {"about": "How close VASP's PAW files can come. These are other runs than those above: r²SCAN without spin and with Fermi smearing of 0.3 eV, for the pair and its atoms, so that both codes treat spin and occupations alike. The values are free energies. VASP had its PBE-made files, a cubic box of 11 Å and the stated cutoff. Its error is against PySCF with all electrons, and includes those of its frozen cores, its overlapping spheres, its cutoff and its box, and that of PySCF's basis. The box's reached 3.5% in tests with Cs, at 3 eV. VASP's error is given as a percentage only where the all-electron repulsion is over 3 eV. A null is a run that didn't converge or finish, as VASP's may not where its spheres overlap far.", "values": [{"distance_Å": 1.1, "all_electrons_eV": 119.1, "VASP_eV": {"Tc and Hf at 400 eV": -0.269, "Tc_pv and Hf_pv at 400 eV": 111.9, "Tc_sv_GW and Hf_sv_GW at 900 eV": 131.8}, "error_in_%": {"Tc and Hf at 400 eV": -100.2, "Tc_pv and Hf_pv at 400 eV": -6.0, "Tc_sv_GW and Hf_sv_GW at 900 eV": 10.6}}, {"distance_Å": 1.2, "all_electrons_eV": 68.62, "VASP_eV": {"Tc and Hf at 400 eV": -7.367, "Tc_pv and Hf_pv at 400 eV": 66.31, "Tc_sv_GW and Hf_sv_GW at 900 eV": 78.92}, "error_in_%": {"Tc and Hf at 400 eV": -110.7, "Tc_pv and Hf_pv at 400 eV": -3.4, "Tc_sv_GW and Hf_sv_GW at 900 eV": 15.0}}, {"distance_Å": 1.3, "all_electrons_eV": 37.84, "VASP_eV": {"Tc and Hf at 400 eV": -11.0, "Tc_pv and Hf_pv at 400 eV": 36.6, "Tc_sv_GW and Hf_sv_GW at 900 eV": 44.6}, "error_in_%": {"Tc and Hf at 400 eV": -129.1, "Tc_pv and Hf_pv at 400 eV": -3.3, "Tc_sv_GW and Hf_sv_GW at 900 eV": 17.9}}, {"distance_Å": 1.4, "all_electrons_eV": 18.95, "VASP_eV": {"Tc and Hf at 400 eV": -12.35, "Tc_pv and Hf_pv at 400 eV": 17.93, "Tc_sv_GW and Hf_sv_GW at 900 eV": 22.9}, "error_in_%": {"Tc and Hf at 400 eV": -165.2, "Tc_pv and Hf_pv at 400 eV": -5.4, "Tc_sv_GW and Hf_sv_GW at 900 eV": 20.9}}, {"distance_Å": 1.5, "all_electrons_eV": 7.47, "VASP_eV": {"Tc and Hf at 400 eV": -12.31, "Tc_pv and Hf_pv at 400 eV": 6.659, "Tc_sv_GW and Hf_sv_GW at 900 eV": 9.624}, "error_in_%": {"Tc and Hf at 400 eV": -264.8, "Tc_pv and Hf_pv at 400 eV": -10.9, "Tc_sv_GW and Hf_sv_GW at 900 eV": 28.8}}, {"distance_Å": 1.6, "all_electrons_eV": 0.69, "VASP_eV": {"Tc and Hf at 400 eV": -11.59, "Tc_pv and Hf_pv at 400 eV": 0.135, "Tc_sv_GW and Hf_sv_GW at 900 eV": 1.801}}, {"distance_Å": 1.8, "all_electrons_eV": -5.359, "VASP_eV": {"Tc and Hf at 400 eV": -9.825, "Tc_pv and Hf_pv at 400 eV": -5.553, "Tc_sv_GW and Hf_sv_GW at 900 eV": -5.151}}, {"distance_Å": 2.0, "all_electrons_eV": -7.013, "VASP_eV": {"Tc and Hf at 400 eV": -8.503, "Tc_pv and Hf_pv at 400 eV": -7.107, "Tc_sv_GW and Hf_sv_GW at 900 eV": -7.037}}, {"distance_Å": 2.2, "all_electrons_eV": -6.801, "VASP_eV": {"Tc and Hf at 400 eV": -7.248, "Tc_pv and Hf_pv at 400 eV": -6.844, "Tc_sv_GW and Hf_sv_GW at 900 eV": -6.834}}, {"distance_Å": 2.4, "all_electrons_eV": -5.876, "VASP_eV": {"Tc and Hf at 400 eV": -5.972, "Tc_pv and Hf_pv at 400 eV": -5.878, "Tc_sv_GW and Hf_sv_GW at 900 eV": -5.878}}]}, "notes_on_the_results": {"doubts": ["r²SCAN's lowest free Tc atom has a hybrid of s and dz², where Hartree–Fock's and CCSD(T)'s is d⁵s². So their curves end in unlike atoms, and r²SCAN's last few eV are less sure, as are the formulas' errors against them.", "At 1.4, 1.5, 1.6, 1.8, 2 Å a coupled-cluster amplitude is over 0.25, so one determinant describes the pair poorly, and MP2 and CCSD(T) are less sure there.", "At 1.4, 1.5, 1.6, 1.8 Å MP2 is over 1.5 eV and over 10% from CCSD(T), so its second order isn't enough there."]}, "run_times": ["a free atom's levels in PySCF, in r²SCAN and then Hartree–Fock, to choose its frozen core, 2 runs (1 atoms): 6 to 20 s each on 16 vCPUs (AMD EPYC).", "all-electron runs of a free atom in PySCF: a search of its configurations in r²SCAN, and then LDA, PBE0, ωB97M-V, Hartree–Fock, MP2 and CCSD(T), 2 runs (1 atoms): 128 to 361 s each on 16 vCPUs (AMD EPYC).", "all-electron runs of the pair at each distance in PySCF: a search of its configurations in r²SCAN, and then LDA, PBE0, ωB97M-V, Hartree–Fock, MP2 and CCSD(T) (2 atoms): 16,116 s on 32 vCPUs (AMD EPYC).", "a search of the pair's configurations, in all-electron Hartree–Fock in PySCF (2 atoms): 5,015 s on 32 vCPUs (Intel Xeon).", "all-electron runs of a free atom in PySCF, from each high-spin filling of its s and d orbitals: r²SCAN, LDA, PBE0, ωB97M-V, Hartree–Fock, MP2 and CCSD(T), 2 runs (1 atoms): 365 to 650 s each on 16 vCPUs (Intel Xeon).", "all-electron runs of the pair in PySCF, in each method, from its free atoms' Hartree–Fock orbitals (2 atoms): 3,790 s on 16 vCPUs (AMD EPYC).", "all-electron r²SCAN single points without spin in PySCF, of the pair and its atoms (2 atoms): 707 s on 16 vCPUs (AMD EPYC)."]}